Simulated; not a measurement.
{"formula": "MnFe4B2P", "space_group": "I4/mcm", "property": "vacancy", "of": {"defect": "B vacancy", "charge": 0}, "method": {"name": "r²SCAN supercell, relaxed in a fixed cell", "program": "dft", "known_error": "In 25 pure metals the vacancy's energy was 0.3 eV from the measured one on average and up to 1.1 eV off; no alloy or metallic compound was checked, and of magnetic compounds only two oxides, whose O vacancies were 0.3 and 0.9 eV too high."}, "notes": ["It is in a ferromagnetic supercell of 80 atoms that repeats every 10.1 Å.", "In the compound the chemical potential of B is at most its element's, and wherever it is lower, the vacancy costs less by as much.", "The remaining notes are on the crystal's structure and ground state.", "r²SCAN puts the magnetic metals Cr, Fe and Co too low in energy beside many of their compounds, so one that has been made can seem unstable, most of all where that element is among its competing phases.", "r²SCAN can give a metal moments that are too large, or that the real one lacks, and can choose the wrong order."], "values": {"formation_energy_with_its_atom_put_in_its_element_eV": 1.25, "the_same_with_no_atom_moved_eV": 1.4, "element_as": "α-rhombohedral B (space group R-3m)", "change_of_net_moment_muB": 0.5}, "structure": {"cell": {"a": 5.515, "c": 10.255}, "sites": [["Mn", "4c", 0, 0, 0], ["Fe", "16l", 0.1686, 0.6686, 0.1407], ["B", "8h", 0.3829, 0.8829, 0], ["P", "4a", 0, 0, 0.25]], "relaxed_in": "r²SCAN", "starting_structure": "a calculated one from the Materials Project"}, "ground_state": {"method": "r²SCAN", "program": "dft", "energy_above_hull_meV_per_atom": 38, "magnetic_order": "ferromagnetic"}, "notes_on_the_results": {"notes": ["Relaxing moves the nearest atoms: 1 B by 0.01 Å inwards; 4 Fe by under 0.01 Å.", "A learned potential (PET-OMat) gave DFT its first guess, and found no other low minimum by pushing the atoms around this vacancy."]}, "run_times": {"this_property": ["The learned potential PET-OMat, relaxations of a supercell with a vacancy (79 atoms, 1 defect position): 27 s on 16 vCPUs (AMD EPYC).", "r²SCAN relaxation in a fixed cell, 2 runs (3×3×3 k-mesh, spin-polarised, 4 steps): 2.3 min (79 atoms) and 2.4 min (80 atoms) on 16 vCPUs (AMD EPYC).", "r²SCAN single point, 3 runs (spin-polarised): from 1.8 min (79 atoms, 3×3×3 k-mesh) to 4.9 min (79 atoms, 192 k-points) on 16 vCPUs (AMD EPYC), summing to 9.1 min.", "r²SCAN single point (16 atoms, 135 k-points, spin-polarised): 23 s on 4 vCPUs (AMD EPYC).", "Together these used 3.8 vCPU-hours.", "Its runs, timed or not, include those on the perfect crystal, but not any shared ones behind its element's energy."]}}